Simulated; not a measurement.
{"series": "A surface atom desorbs with its end groups (the surface: bare monoclinic HfO₂(001); the earlier steps: 4 × HX on one Hf; what leaves with it: X₄; the atom: Hf)", "what_changes": "the halogen X", "about": "These values are gathered from the members' own records, and the series may have further members that aren't given here. A pair of members is compared in the methods that have both. The methods disagree on it if two put it in opposite orders, each by more than any stated margin, and it's otherwise too close to tell if one is within that margin. Signs are counted likewise. A percentage is null where the mean size is within the margin. Agreement between methods doesn't show that they're right.", "quantities": [{"quantity": "the largest rise on the whole way from the reactants to the products, any desorption included, in eV"}, {"quantity": "the reaction energy, in eV", "methods_and_checks": ["Plane-wave PAW DFT on slabs in the DFT code, with no zero-point terms. A learned potential proposed the structures, r²SCAN+rVV10 converged them, and any other method is a single point on those. This sort of step hasn't been checked against measurements. Where 17 saddles from the same search were set against experiments, mostly for small molecules on silicon and metals, r²SCAN+rVV10's energy from the gas was off by 0.38 eV on average (70% of their mean size), and too low in 16. RPBE has no dispersion term, so can put a state that dispersion binds, as it does a large adsorbed molecule, far too high. The methods' agreement is therefore also counted without it."], "agreement": {"margin": 0.03, "all methods but RPBE": {"on_each_pair's_order": {"agree": 1, "disagree": 0}}, "all methods": {"on_each_pair's_order": {"agree": 1, "disagree": 0}}, "HSE06-D3(BJ) against r²SCAN+rVV10": {"on_each_pair's_order": {"agree": 1, "disagree": 0}, "mean_difference": -0.015, "mean_absolute_difference_as_percent_of_the_mean_size": 6.9}, "rev-vdW-DF2 against r²SCAN+rVV10": {"on_each_pair's_order": {"agree": 1, "disagree": 0}, "mean_difference": -0.71, "mean_absolute_difference_as_percent_of_the_mean_size": 21.8}, "ωB97M-V against r²SCAN+rVV10": {"on_each_pair's_order": {"agree": 1, "disagree": 0}, "mean_difference": 0.08, "mean_absolute_difference_as_percent_of_the_mean_size": 2.5}, "RPBE against r²SCAN+rVV10": {"on_each_pair's_order": {"agree": 1, "disagree": 0}, "mean_difference": -2.66, "mean_absolute_difference_as_percent_of_the_mean_size": 81.7}}}]}